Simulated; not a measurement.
{"formula": "SbO2(OH)", "space_group": "Fdd2", "property": "Bader charges", "method": {"name": "r²SCAN, with Bader's analysis of the density", "program": "our DFT code", "known_error": "In our tests on over 100 crystals, our DFT code's and VASP's mean charges of an element differed by 0.01 e in the median, and by about 0.3 e at most, in perchlorates, where our DFT code's match a calculation with all the electrons."}, "notes": ["A Bader charge is not an oxidation state: in a salt it's usually smaller, and in an alloy it also counts how the atoms share the space.", "Our own script averages the atoms' charges, and gives any maximum of the density on a bond between two like atoms of a non-metal or metalloid to those atoms.", "The values leave out spin–orbit coupling.", "The remaining notes are on the crystal's structure and ground state.", "The gap in r²SCAN is typically 20 to 30% too narrow, by our tests."], "structure": {"cell": {"a": 9.899, "b": 10.651, "c": 10.633}, "sites": [["Sb", "16b", 0.1246, 0.1249, 0], ["O", "8a", 0, 0, 0.0589], ["O", "8a", 0, 0, 0.6858], ["O", "16b", 0.0048, 0.3133, 0.3781], ["O", "16b", 0.0361, 0.2549, 0.1206], ["H", "16b", 0.0326, 0.1996, 0.5741]], "relaxed_in": "r²SCAN", "starting_structure": "a calculated one from the Materials Project"}, "values": {"mean_charges_e": {"Sb": 3.16, "O": -1.26, "H": 0.63}, "mean_basin_volumes_Å3": {"Sb": 8.9, "O": 15.8, "H": 2.9}}, "ground_state": {"method": "r²SCAN", "program": "our DFT code", "energy_above_hull_meV_per_atom": 25, "magnetic_order": "none"}, "notes_on_the_results": {"notes": ["The basins leave out 15% of the cell, where the density is under 0.001 electrons per bohr³.", "The remaining notes are on the crystal's structure and ground state.", "An estimate puts this formula's other structure higher. It rests on a stored DFT result in our DFT code's r²SCAN+D4, shifted by a fit to the scale of our DFT code's r²SCAN. Only the shift depends on a structure that a learned potential relaxed."]}, "run_times": {"this_property": ["Our DFT code, r²SCAN single point with Bader charges (20 atoms, 5×5×5 k-mesh): 50 s on 4 vCPUs (Intel Xeon)."]}}